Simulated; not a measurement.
{"formula": "Tl6AtBr5", "space_group": "C2/m", "property": "band gap", "method": {"name": "HSE06, without phonons or spin–orbit coupling, but for the values that name the coupling", "program": "dft", "known_error": "In our tests on ten halides of Tl or Pb, HSE06 without spin–orbit coupling missed the measured gap by 0.3 eV on average, either way."}, "notes": ["The change that spin–orbit coupling makes to the gap is from HSE06 made self-consistent with it.", "In our tests on five halides of Tl or Pb, HSE06's gap with the coupling was 0.4 to 1.0 eV narrower than the measured one.", "The remaining notes are on the crystal's structure and ground state.", "Nearly all the compounds of At from which the hull is built are copies of like elements' compounds, so a missing competing phase is likelier than usual.", "Spin–orbit coupling, left out unless a result names it, is strong in At. In our r²SCAN tests it raised four astatides' formation energies by 0.2 eV per At atom, lowered KAtF₄'s by as much, and narrowed the astatides' gaps by up to 0.9 eV."], "structure": {"cell": {"a": 8.089, "b": 14.335, "c": 8.188, "beta": 110.3}, "sites": [["Tl", "4i", 0.2696, 0, 0.7511], ["Tl", "8j", 0.2367, 0.3258, 0.7376], ["At", "2a", 0, 0, 0], ["Br", "2d", 0, 0.5, 0.5], ["Br", "4g", 0, 0.3257, 0], ["Br", "4h", 0, 0.1539, 0.5]], "relaxed_in": "r²SCAN+rVV10", "starting_structure": "a guess, made by putting other elements into another crystal's structure, with its cell estimated from like compounds, by learned potentials and a fit to DFT's volumes"}, "values": {"band_gap_eV": 2.52, "gap_type": "direct", "valence_top_at": "Γ", "conduction_bottom_at": "Γ", "least_direct_gap_eV": 2.52, "band_gap_with_spin_orbit_eV": 2.07, "least_direct_gap_with_spin_orbit_eV": 2.07}, "ground_state": {"method": "r²SCAN+rVV10", "program": "dft", "energy_above_hull_meV_per_atom": 36, "band_gap_eV": 2.14, "band_gap_with_spin_orbit_eV": 1.72, "magnetic_order": "none"}, "run_times": {"this_property": ["HSE06 single point with band energies (12 atoms, 3×3×3 k-mesh, bands at 3 k-points): 40 s on 16 vCPUs (Intel Xeon).", "HSE06 single point (12 atoms, 8 k-points): 13 s on 16 vCPUs (Intel Xeon).", "HSE06+SOC single point (12 atoms, 8 k-points): 5.5 min on 16 vCPUs (Intel Xeon).", "Together these used 1.7 vCPU-hours."]}}